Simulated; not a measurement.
{"formula": "Sr5SnSe6", "space_group": "C2/m", "property": "band gap under pressure", "method": {"name": "r²SCAN+rVV10, from cells of slightly less and more volume with the shape and atoms relaxed, at 0 K", "program": "dft", "known_error": "In our tests of r²SCAN on nine mostly stiff crystals without moments, the gap's dE/d ln V was on average 1.0 eV from the measured one and its dE/dP 7 meV per GPa, though a soft crystal's error per GPa can be many times that."}, "notes": ["The slopes leave out spin–orbit coupling, which can change them.", "The remaining notes are on the crystal's structure and ground state.", "The gap in r²SCAN+rVV10 is typically 20 to 30% too narrow, by our tests."], "values": {"gap_slope_with_pressure_meV_per_GPa": -84.7, "gap_slope_with_log_volume_eV": 4.06, "least_direct_gap_slope_with_log_volume_eV": 3.78, "hydrostatic_bulk_modulus_GPa": 47.9}, "structure": {"cell": {"a": 7.608, "b": 13.177, "c": 7.607, "beta": 109.46}, "sites": [["Sr", "2a", 0, 0, 0], ["Sr", "4g", 0, 0.3343, 0], ["Sr", "4h", 0, 0.1669, 0.5], ["Sn", "2d", 0, 0.5, 0.5], ["Se", "4i", 0.2522, 0, 0.7477], ["Se", "8j", 0.2479, 0.3349, 0.7483]], "relaxed_in": "r²SCAN+rVV10", "starting_structure": "a calculated one from the Alexandria database"}, "ground_state": {"method": "r²SCAN+rVV10", "program": "dft", "energy_above_hull_meV_per_atom": 24, "band_gap_eV": 2.3, "band_gap_with_spin_orbit_eV": 2.29, "magnetic_order": "none"}, "notes_on_the_results": {"notes": ["With 2% less and more volume (steps of 0.02 in ln V), and the shape and atoms relaxed, the pressure changes by +1.00 and −0.92 GPa, which is a bulk modulus of 47.9 GPa. Each 1% of volume changes a by 0.33%, b by 0.34% and c by 0.33%, and the angles too.", "The r²SCAN+rVV10 gap changes by −83 meV when squeezed and by +80 meV when stretched, so dE/d ln V is 4.06 eV and dE/dP is −84.7 meV per GPa.", "The least direct gap changes by −77 meV when squeezed and by +74 meV when stretched, so its dE/d ln V is 3.78 eV and its dE/dP is −78.9 meV per GPa."]}, "run_times": {"this_property": ["r²SCAN+rVV10 relaxation in a fixed cell, 7 runs (12 atoms, 5×5×5 k-mesh): from 11 s (1 step) to 19 s (3 steps) on 16 vCPUs (AMD EPYC), summing to 98 s.", "r²SCAN+rVV10 single point with band energies, 3 runs (12 atoms, 3×3×3 k-mesh): from 9 s (bands at 45 k-points) to 12 s (bands at 58 k-points) on 16 vCPUs (AMD EPYC), summing to 30 s.", "Together these used 34 vCPU-minutes."]}}